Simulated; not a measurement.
{"formula": "Sr4Zn3", "space_group": "R-3m", "property": "orbital make-up of the electronic states", "method": {"name": "r²SCAN, with Löwdin's projections of the states", "program": "our DFT code", "known_error": "In our tests on 61 crystals, our DFT code and VASP agreed within 0.05 eV on a centre and 1 point on a share nine times in ten, but another choice of orbitals often changes a share by 10 to 60% of itself, and typically moves a centre by 0.1 eV, or by 0.3 for an early metal's d and 0.7 for a metal's p."}, "notes": ["Our DFT code projects the states on free atoms' orbitals, made orthogonal by Löwdin's method, and our own script averages over energy, so counts and shares are approximate.", "A shell's centre is the mean energy of the middle 80% of its filled states, over all its element's atoms, and its marks are the means around their 10% and 90% points. Its count includes its share of the bonds, so a formally empty shell has one too.", "In our tests against measurement (in arXiv:1505.05245 and arXiv:2007.11150), r²SCAN put the d states of Zn and Cd 1.6 to 3.2 eV too high.", "Energies are from the Fermi level, and states are counted down to −17 eV. A shell may have gaps between its marks, so its centre is a mean and needn't be a level. Weight in a distant band can pull a mark far out, and the centre too.", "Densities of states are of both spins, and are converged to about 5%, except beside narrow peaks and in dips. Those at the Fermi level are averaged over about 0.1 eV, so beside a steep edge they take in its tail.", "The rest of the states lies in shells that aren't named, such as most elements' outer s, or in no orbital, as between the atoms. Most metals' empty p shells aren't projected on, so their neighbours' counts and shares take in part of that weight.", "The empty d shell of Sr is projected on for the shares, and not for the counts.", "The d shell of Sr is wide enough to take in part of the neighbours' states, so its weight at the Fermi level can be too high."], "values": {"filled_shells": {"Zn 3d": {"electrons_per_atom": 10.0, "centre_eV": -7.21, "lower_mark_eV": -7.3, "upper_mark_eV": -7.1}}, "states_at_the_fermi_level_per_eV_per_atom": 0.62, "mean_states_per_eV_per_atom_in_ranges_from_the_fermi_level": {"−1.5 to 0 eV": 0.64, "−0.3 to 0 eV": 0.72, "0 to 0.3 eV": 0.74, "0 to 1.5 eV": 0.72}, "shares_at_the_fermi_level_percent": {"Sr 4d": 63, "the rest": 37}, "states_at_the_fermi_level_per_eV_per_atom_of_its_element": {"Sr 4d": 0.68, "Zn 3d": 0.004}}, "structure": {"cell": {"a": 5.519, "c": 26.838}, "sites": [["Sr", "6c", 0, 0, 0.1235], ["Sr", "6c", 0, 0, 0.3737], ["Zn", "3a", 0, 0, 0], ["Zn", "6c", 0, 0, 0.2509]], "relaxed_in": "r²SCAN", "starting_structure": "a calculated one from the Alexandria database"}, "ground_state": {"method": "r²SCAN", "program": "our DFT code", "energy_above_hull_meV_per_atom": null, "magnetic_order": "antiferromagnetic", "kind_of_order_is_decided_in_this_method": null}, "notes_on_the_results": {"notes": ["Within 1.5 eV of the Fermi level the density of states, per eV and atom and averaged over about 0.1 eV, is highest (1.00) at −0.55 eV. It stays above half of that from −0.83 to +0.93 eV. Within 1.5 eV of the Fermi level it is lowest (0.40) at −1.40 eV.", "The remaining notes are on the crystal's structure and ground state.", "The spin density's absolute value adds up to 1.10 μB per formula unit, and the moments within atomic spheres, without their signs, to 0.35. Before it's relaxed, this state lies 1.3 meV per atom below the one without spin, and 1.3 on a finer k-mesh. DFT often gives a metal weak moments that the real one lacks, so this one's may not be real.", "The lowest ferrimagnetic state lies 1.1 meV per atom above this one, with the full k-points and before either is relaxed.", "The energy above the hull has no value, since the competing phases weren't searched for spins that no one atom holds, which could lower them too. The crystal's state without spin lies at least 64 meV per atom above the hull, by our list of measured and predicted phases in the same method, and perhaps much more."]}, "run_times": {"this_property": ["Our DFT code, r²SCAN single point with density of states, 4 runs (14 atoms, 8×8×8 k-mesh, 14×14×14 k-mesh for the density of states, spin-polarised): 5.2 to 25 min each on 16 vCPUs (Intel Xeon), summing to 52 min.", "Of these, the runs added for the analysis of the shells (methods run: r²SCAN) used 5.7 vCPU-hours.", "Of these, the runs added for the analysis of the Fermi level (methods run: r²SCAN) used 8.1 vCPU-hours.", "A calculation may also rest on runs that weren't added for it."]}}